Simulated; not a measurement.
{"step": "SiH2Cl2* → SiHCl2* + H*", "face": "NbSi₂(10-12)", "about": "Part of a network of reactions for the thermal atomic layer deposition of NbSi2 on itself. The slab was cut from the crystal at rev-vdW-DF2's lattice (a = 4.810, c = 6.607 Å), and is 7.6 Å thick, with its lowest 52% of atoms held and Si outermost. In rev-vdW-DF2 it had the lowest surface energy, by only 1 to 3%, of 24 endings of 6 low-index faces that aren't polar, each in its smallest cell, at chemical potentials midway between those of the film's equilibria with its two neighbouring solids. In rev-vdW-DF2's tests of this slab with Cl, CO and an adatom, a finer k-mesh than the energies' moved an energy of adsorption by up to 0.006 eV (0.5%), a wider cell (where the site was the same) by 0.01 eV (1.0%), and more held layers by 0.03 eV (2.5%), where the percentages are of those energies' mean size.", "method": "Plane-wave PAW DFT in our DFT code. rev-vdW-DF2 made the structures and vibrations, from starts that learned potentials proposed, and r²SCAN+rVV10, optB88-vdW and RPBE are single points on those structures. optB88-vdW is close kin to rev-vdW-DF2, so their agreement shows little, and RPBE has no dispersion, so it binds large fragments too weakly. A star marks what is adsorbed. Each fragment is alone in its cell on a clean face, where a film that grows is crowded and rough. Energies are electronic, with no zero-point energy unless they say so. The slab is Nb27Si60, with its lowest 45 atoms held, in a cell of 1.53 nm² by 25 Å, with a dipole correction. Its k-mesh is 2×2 shifted for structures and 3×3 shifted for energies, which are extrapolated from a Gaussian smearing of 0.2 eV. Each energy had a search for lower electronic states. rev-vdW-DF2's also tested for a magnet, and the other methods have spin only where it found one. Wavenumbers are with the slab held still, so by the reduced mass the stretch of a bond to one of its atoms is too low, by up to about half where that atom is much the lighter. Reactants and products are each at their lowest found, and apart, from runs that aren't among those timed here. For a metal complex that any cycle doses, a whole silane, H2, O2, O3 and N2O, that is only among the forms in which it lands from the gas. Free molecules and solids were relaxed in rev-vdW-DF2 too, in cells and meshes of their own, and each method has one cutoff for them and the slab. Atoms count as bonded within 1.22 times the sum of their covalent radii plus 0.1 Å, and hollows of different stacking aren't told apart.", "search": "The learned potential PET-MAD began 18 scans and 40 guesses with the bonds half made, and refined the lowest, which it also tried at 24 other places. Another learned potential climbed from 32 copies of the lowest tops. DFT tried 2 of the lowest paths, and a lower one may exist. Moves between sites and conformers are taken to be faster than the step. One calculator jumped between all these structures, which is the likely cause of any warning on its trajectory's energy.", "known_errors": ["Against 15 barriers of small molecules on Ru, Rh, Ir and NiAl, derived from measurements (three are those of functionals that match molecular beams, one of them RPBE), the mean absolute error was 0.41 eV (46% of the mean size) in rev-vdW-DF2, 0.50 (55%) in r²SCAN+rVV10, 0.35 (39%) in optB88-vdW and 0.16 (18%) in RPBE. On average rev-vdW-DF2 put the 7 from the gas 0.56 eV (77%) too low, the 5 splittings on the surface 0.29 eV (31%) too low and the 3 recombinations 0.28 eV (22%) too high. In rev-vdW-DF2, 29 differences between them of over 0.2 eV (0.87 on average) were 58% off, and 86% had the right sign. So rev-vdW-DF2 missed our pass mark (0.2 eV and 25%, with differences under 50% off and 85% right in sign). RPBE met it. Trends between faces are barely tested. No measured case had a halogen, a precursor or a large ligand, or was on Mo or a silicide.", "A random 162 steps were searched again on PET-MAD alone, about three times as hard and from another seed. In rev-vdW-DF2 its top was over 0.1 eV lower (about 14% of a typical barrier) in 24, and that much higher in 11. Only 10 of the lower ones were converged saddles that lead to the products, and those were at most 0.5 eV lower.", "As a test of the program alone, VASP made r²SCAN+rVV10 single points on the same structures for 1099 steps of smaller fragments without spin. Its barriers differed from our DFT code's by a mean 0.004 eV (0.6% of their mean size), and by at most 0.03."], "outcome": "The top is a saddle that was converged on DFT's forces, with a negative curvature along its mode. DFT relaxations from its two sides gave the structures before and after it. Those could stop at 0.05 eV/Å, so either may be a shelf and no true minimum.", "top_above_the_reactants_eV": {"rev-vdW-DF2": 0.02, "r²SCAN+rVV10": 0.03, "optB88-vdW": 0.04, "RPBE": 0.03, "range": "0.02 eV, of values near zero (0.02 eV without RPBE)"}, "top_above_the_free_molecule_eV": {"rev-vdW-DF2": -0.92, "r²SCAN+rVV10": -0.9, "optB88-vdW": -0.75, "RPBE": 0.01, "range": "0.93 eV, 144% of their mean size (0.17 eV without RPBE)", "signs": "too near zero to tell"}, "reaction_energy_eV": {"rev-vdW-DF2": -0.41, "r²SCAN+rVV10": -0.52, "optB88-vdW": -0.5, "RPBE": -0.42, "range": "0.11 eV, 24% of their mean size (0.11 eV without RPBE)", "signs": "agree"}, "rates": {"about": "By transition-state theory, at kT/h over the highest in free energy of the top and the two sides, with no tunnelling, diffusion or count of equivalent paths. Where two fragments meet, a constant is per site, and is to be multiplied by both coverages. The adsorbate's atoms vibrate harmonically on a rigid slab, with imaginary modes and those under 50 cm⁻¹ raised to that, which understates the entropy of what is loosely bound.", "°C": [200, 300, 400], "forward": {"rev-vdW-DF2_zero_point_change_to_the_top_eV": -0.05, "rev-vdW-DF2_prefactor_over_the_top_at_300_°C_per_s": "8.7e+12", "log10_rate_constant_per_s": {"rev-vdW-DF2": [13.0, 13.1, 13.1], "r²SCAN+rVV10": [13.0, 13.1, 13.1], "optB88-vdW": [13.0, 13.1, 13.1], "RPBE": [13.0, 13.1, 13.1], "range": [0.0, 0.0, 0.0], "range_without_RPBE": [0.0, 0.0, 0.0]}}, "backward": {"rev-vdW-DF2_zero_point_change_to_the_top_eV": -0.06, "rev-vdW-DF2_prefactor_over_the_top_at_300_°C_per_s": "6.3e+12", "log10_rate_constant_per_s": {"rev-vdW-DF2": [8.6, 9.4, 10.0], "r²SCAN+rVV10": [7.4, 8.4, 9.2], "optB88-vdW": [7.6, 8.6, 9.3], "RPBE": [8.4, 9.3, 9.9], "range": [1.2, 1.0, 0.8], "range_without_RPBE": [1.2, 1.0, 0.8]}}, "from_the_gas": {"about": "Of an ideal gas that is trapped at every collision, and then either leaves or takes this step, on 15 sites a nm².", "collisions_per_site_and_s_at_10_Pa": [8000.0, 7300.0, 6700.0], "log10_chance_per_collision": {"rev-vdW-DF2": [0.0, 0.0, 0.0], "r²SCAN+rVV10": [0.0, 0.0, 0.0], "optB88-vdW": [0.0, 0.0, 0.0], "RPBE": [-3.8, -3.7, -3.6], "range": [3.8, 3.7, 3.6], "range_without_RPBE": [0.0, 0.0, 0.0]}}}, "in_rev-vdW-DF2": {"apart": {"SiH2Cl2*": "Si to 2 Nb and 1 Si; H to 1 Nb (×2)", "SiHCl2*": "Si to 1 Nb and 1 Si; H to 1 Nb", "H*": "H to 1 Nb and 1 Si"}, "along_the_path": {"before": {"eV_against_the_top_on_the_structures_mesh": -0.03, "parting_Si2–H4_Å": 1.7, "bonded": "Si to 2 Nb and 1 Si; H to 1 Nb (×2)"}, "top": {"eV_against_the_top_on_the_structures_mesh": 0.0, "parting_Si2–H4_Å": 1.95, "bonded": "Si to 2 Nb and 1 Si; H to 1 Nb (×2)"}, "after": {"eV_against_the_top_on_the_structures_mesh": -0.29, "parting_Si2–H4_Å": 2.8, "bonded": "Si to 2 Nb and 1 Si; H to 1 Nb; H to 1 Nb and 1 Si"}}, "at_the_top": {"bonds_to_the_slab_Å": {"Si2–Nb(s)": [2.59, 2.81], "Si2–Si(s)": [2.68], "H3–Nb(s)": [1.95], "H4–Nb(s)": [1.87]}, "own_bonds_Å": {"Cl1–Si2": 2.12, "Si2–H3": 1.64, "Si2–Cl5": 2.12}, "bader_charge_e": -0.73, "bader_charges_e": {"Cl1": -0.71, "Si2": 1.66, "H3": -0.6, "H4": -0.35, "Cl5": -0.73}, "work_function_eV": {"clean": 4.98, "with_it": 5.13}, "d_band_centre_of_the_bonded_atoms_when_clean_eV": 0.62, "largest_move_of_a_slab_atom_Å": 0.16, "wavenumbers_cm-1": "436i 53 66 78 133 144 223 246 455 464 549 572 1296 1396 1521", "structure_Å": "Cl1 0.00 0.00 2.78; Si2 -1.18 -0.89 1.26; H3 -0.35 -2.30 1.28; H4 -1.61 0.92 0.65; Cl5 -2.83 -1.47 2.45; Nb(s) -1.41 0.22 -1.07; Nb(s) -0.05 -2.64 -0.62; Si(s) 1.07 -0.24 -0.04"}}, "run_times": ["a search for a fragment's poses with the learned potential PET-MAD (92 atoms): 770 s on 16 vCPUs (AMD EPYC).", "a search for a step's saddles with the learned potential PET-MAD (92 atoms): 574 s on 16 vCPUs (AMD EPYC).", "rev-vdW-DF2 search for a saddle and its ends in our DFT code, with the learned potential PET-MAD choosing the steps (92 atoms): 777 s on 16 vCPUs (AMD EPYC).", "rev-vdW-DF2 relaxation of a slab in our DFT code (87 atoms): 33 s on 16 vCPUs (AMD EPYC).", "rev-vdW-DF2 single point on a slab in our DFT code, with a search for lower electronic states, 3 runs (87 to 92 atoms): 16 to 220 s each on 16 vCPUs (AMD EPYC).", "r²SCAN+rVV10 single point on a slab in our DFT code, with a search for lower electronic states, 2 runs (87 to 92 atoms): 89 to 287 s each on 16 vCPUs (AMD EPYC).", "optB88-vdW single point on a slab in our DFT code, with a search for lower electronic states, 2 runs (87 to 92 atoms): 48 to 73 s each on 16 vCPUs (AMD EPYC).", "RPBE single point on a slab in our DFT code, with a search for lower electronic states, 2 runs (87 to 92 atoms): 24 to 61 s each on 16 vCPUs (AMD EPYC).", "searches for saddles and their ends with a learned potential, and not DFT (92 atoms): 19 s on one shared H100.", "rev-vdW-DF2 force constants of an adsorbate by finite differences in our DFT code (92 atoms): 569 s on 16 vCPUs (AMD EPYC)."]}